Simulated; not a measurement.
{"property": "core-level binding energies and their shifts (XPS)", "surface": "amorphous Si₃N₄ with 4.3 NH₂ and 4.3 NH per nm²", "species": "N2H4 (hydrazine), adsorbed whole. 1 of its N is bonded to 1 Si of the surface. It donates 2 hydrogen bonds.", "structure_from": "r²SCAN+rVV10 in our DFT code relaxed it, after a search with a learned potential. It's the lowest structure found in which the adsorbate stays whole, and its reactions, which may lead lower, weren't searched for. In that functional it lies at -0.89 eV from the clean slab and the free adsorbate.", "slab": "The slab was cut from a glass that learned NEP potentials quenched from the melt, and that r²SCAN+rVV10 relaxed to zero stress. Its lower part is held, and the cut bonds there are capped with H. The learned PET-MAD-S 1.6 annealed both the glass and the slab's top, and r²SCAN+rVV10 then chose among several forms. Here its cell has 31 Si, 48 N and 32 H in all, on 1.16 nm², which makes 0.86 of the added species per nm². This is one patch of 1.2 nm² of one glass, whose sites differ from each other and from other patches'. Its top has tetrahedra that share an edge, which may be unusually reactive. The clean face is metastable, as a rearranged form of a slab of 105 atoms lies about 2.9 eV lower in r²SCAN+rVV10.", "definition": "A binding energy is the energy that takes one electron out of that atom's core shell, with the other electrons relaxed and the nuclei held, as in the main line of an X-ray photoelectron spectrum (XPS). It counts from the clean face's vacuum level, with the substrate's own lines held where they are on the clean face, as spectra are aligned in practice. A measured spectrum counts from the sample's Fermi level, and so lies several eV lower, so it's the distances between the lines here, the substrate's included, that compare with one. A shift is this line less the other, so that a positive one is a higher binding energy. Its initial-state part is the change in the depth of the shell's Kohn–Sham level without a hole, and its final-state part is the rest, which is negative where the hole is better screened. Satellites, multiplets and vibrations are left out.", "method": "Plane-wave PAW DFT in VASP 6.6.1, in r²SCAN, HSE06 and PBEsol, all on that one structure, with a cutoff of 450 eV, real-space projectors, Gaussian smearing of 0.05 eV, the Γ point, and the Coulomb kernel cut off across the vacuum. The PAW files are Si_GW, N_GW and H. Each energy is the difference of two self-consistent total energies, with and without the hole (ΔSCF). The hole is spherical and has no spin, and the rest of the core is frozen. The runs have no spin. The electron leaves the slab. Our own classical correction turns the thin slab, with a hole in every cell, into a thick solid with one hole. It treats the hole as a charge in a layered dielectric (after Komsa and Pasquarello, Phys. Rev. Lett. 110, 095505, 2013), whose permittivity is the slab's own answer to a field in r²SCAN. With a hole the bands' fillings are held, with few or no empty bands, so VASP's warnings of too few bands and of their order are expected. The energy is minimised until a step gains under 3 meV, or for at most 16 steps (twice, if those still gain over 30), in PBEsol from the ground state's orbitals, and then in each other functional from the last one's. That aims at the state which grows out of the ground state, though where the hole pulls an empty level down, electrons can drift into it. Charges are Bader's, from critic2, and count the hole's own. They're only a rough guide to a shift, since a hole makes its atom's basin swell, and the border between two atoms of one element moves easily. So a species' gain of Bader electrons overstates what the hole draws from the slab, most of all where its atom is bonded to the surface. A bond here is a distance within about 0.4 Å of the sum of two covalent radii.", "scale": "The calculation gives only differences, so each functional is made to match one measured line of each element, which no shift depends on: N 1s at 405.52 eV in NH3 gas (as given by Jana and Herbert, 2023); Si 2p3/2 at 107.1 eV in SiH4 gas (our estimate from the 107.3 eV that Ozaki et al., 2016 give for Si 2p, which we take for the doublet's centre).", "known_errors": "Our lab check was on OH, water and small molecules on oxides, half of them on TiO₂. r²SCAN missed 14 measured shifts between two lines of one element in one sample by 0.30 eV on average, or 11% of their mean size (HSE06 by 0.31 eV and PBEsol by 0.29 eV), and by 1.1 at most, and had the right sign in 14 of the 14 of 0.2 eV or more. It missed 4 distances between lines of unlike elements by 0.34 eV on average, or 0.16% (HSE06 by 0.26 eV and PBEsol by 0.53 eV), and by 0.5 at most. That met our own marks. It had no case like this one, with such a species on this sort of substrate, so these values' errors may be larger. On the molecules by which we chose the PAW files, r²SCAN's shifts differed on average from those of all-electron PySCF, whose whole core relaxes, by 0.04 eV for N (1%; 8 molecules; 0.02 eV in the final-state part alone) and 0.18 eV for Si (7%; 6 molecules; 0.11 eV in the final-state part alone). In tests on a few insulators and semiconductors, a line moved by 0.03 eV on average and 0.16 at most with the holes twice as far apart, at the same coverage (21 holes, in PBEsol); by 0.03 eV on average and 0.10 at most with a thicker slab (9 holes, in PBEsol); by 0.01 eV on average and 0.08 at most with a finer k-mesh (15 holes, in PBEsol); by 0.03 eV on average and 0.13 at most with a cutoff of 600 eV and exact projectors (9 holes, in r²SCAN). Between our thin slabs of one compound, the distance of the substrate's own lines from each other varies by up to about 0.4 eV (0.7 in SrTiO₃). No shift of a surface species from a free molecule was checked against measurements, and such a one also has the error of the face's vacuum level. The lines are for this coverage, and include the field of the species in the other cells. In three PBEsol tests outside metals, a quarter of the coverage moved a line by 0.14 to 0.37 eV, or 14 to 27% of the species' change to the vacuum level. A line also depends on its structure: bonds 0.02 Å shorter moved one molecule's Hf 4f by 0.22 eV.", "substrate": {"about": "Its own lines are of a hole on one atom near the clean slab's middle, which is only 5 Å under its outermost atoms, moved by their initial-state shifts to the mean of that element's atoms there.", "binding_energy_eV": {"Si 2p3/2": {"r²SCAN": 105.23, "HSE06": 105.27, "PBEsol": 105.11}, "N 1s": {"r²SCAN": 401.02, "HSE06": 401.07, "PBEsol": 401.17}}, "standard_deviation_of_those_atoms'_levels_in_r²SCAN_eV": {"Si": 0.29, "N": 0.36}, "electronic_permittivity_in_the_slab's_middle_in_r²SCAN": 4.1, "change_of_the_vacuum_level_from_the_clean_face's_in_r²SCAN_eV": -0.24}, "lines": [{"line": "N 1s", "atom": "N1", "which_is": "N in N2H4, bonded to 2 H and N, and to Si of the surface", "atoms_like_it_with_itself": 1, "bond_lengths_ang": {"H": [1.01, 1.03], "N": [1.44], "surface Si": [2.05]}, "hydrogen_bonds": ["donated to N, 1.99 Å from the H"], "height_over_the_clean_face's_outermost_heavy_atom_ang": -0.1, "binding_energy_eV": {"r²SCAN": 404.92, "HSE06": 404.99, "PBEsol": 404.89}, "shifts": [{"from": "the substrate's own line", "eV": {"r²SCAN": 3.9, "HSE06": 3.92, "PBEsol": 3.73}, "initial-state_part_in_r²SCAN_eV": 3.03, "final-state_part_in_r²SCAN_eV": 0.87}, {"from": "free N2H4's N bonded to 2 H and N", "eV": {"r²SCAN": -1.04, "HSE06": -1.0, "PBEsol": -1.11}, "initial-state_part_in_r²SCAN_eV": 1.04, "final-state_part_in_r²SCAN_eV": -2.08}], "in_r²SCAN": {"bader_charge_without_and_with_the_hole_e": [-0.98, -1.07], "species'_gain_of_bader_electrons_with_the_hole": 0.22, "correction_for_the_hole's_images_already_included_eV": 2.45}}, {"line": "N 1s", "atom": "N2", "which_is": "N in N2H4, bonded to 2 H and N", "atoms_like_it_with_itself": 1, "bond_lengths_ang": {"H": [1.02, 1.02], "N": [1.44]}, "hydrogen_bonds": ["donated to N, 2.31 Å from the H"], "height_over_the_clean_face's_outermost_heavy_atom_ang": 0.4, "binding_energy_eV": {"r²SCAN": 404.48, "HSE06": 404.56, "PBEsol": 404.41}, "shifts": [{"from": "the substrate's own line", "eV": {"r²SCAN": 3.46, "HSE06": 3.48, "PBEsol": 3.24}, "initial-state_part_in_r²SCAN_eV": 2.25, "final-state_part_in_r²SCAN_eV": 1.21}, {"from": "free N2H4's N bonded to 2 H and N", "eV": {"r²SCAN": -1.48, "HSE06": -1.44, "PBEsol": -1.59}, "initial-state_part_in_r²SCAN_eV": 0.26, "final-state_part_in_r²SCAN_eV": -1.74}], "in_r²SCAN": {"bader_charge_without_and_with_the_hole_e": [-0.83, -0.89], "species'_gain_of_bader_electrons_with_the_hole": 0.21, "correction_for_the_hole's_images_already_included_eV": 2.52}}, {"line": "Si 2p3/2", "atom": "Si3", "which_is": "surface Si bonded to 4 N, and to N of the species", "atoms_like_it_with_itself": 1, "bond_lengths_ang": {"N": [1.75, 1.78, 1.83, 1.84], "species N": [2.05]}, "height_over_the_clean_face's_outermost_heavy_atom_ang": -1.7, "binding_energy_eV": {"r²SCAN": 105.39, "HSE06": 105.44, "PBEsol": 105.26}, "shifts": [{"from": "the substrate's own line", "eV": {"r²SCAN": 0.15, "HSE06": 0.17, "PBEsol": 0.15}, "initial-state_part_in_r²SCAN_eV": 0.15, "final-state_part_in_r²SCAN_eV": 0.0}], "in_r²SCAN": {"bader_charge_without_and_with_the_hole_e": [3.06, 2.88], "correction_for_the_hole's_images_already_included_eV": 2.24}}], "agreement_of_the_functionals": {"shifts_whose_sign_they_agree_on": 5, "shifts_whose_sign_they_disagree_on": 0, "their_mean_span": "0.14 eV, or 7% of the shifts' mean size"}, "clean_face's_top_atoms'_binding_energies_in_r²SCAN_eV": ["N bonded to 2 H and Si, 1.0 Å deep: 402.50", "Si bonded to 4 N, 2.6 Å deep: 105.38", "N bonded to H and 2 Si, 2.2 Å deep: 401.38", "N bonded to 3 Si, 3.2 Å deep: 400.43", "N bonded to 3 Si, 3.0 Å deep: 401.13"], "structure": {"about": "In Å, with z along the outward normal. The atoms with lines are numbered, and the rest of the species and the slab's nearest atoms follow.", "cell_ang": [[10.728, 0.0, 0.0], [0.593, 10.854, 0.0], [0.0, 0.0, 20.0]], "atoms": ["N1 0.00 0.00 0.00", "N2 -0.22 -1.32 0.51", "Si3 -1.12 0.55 -1.63", "H -0.20 0.67 0.73", "H 0.96 0.15 -0.35", "H 0.62 -1.65 0.97", "H -0.39 -1.94 -0.29", "N -2.56 0.03 -0.78", "N -0.39 2.16 -1.40", "N -0.25 -0.73 -2.59", "N -2.29 0.96 -2.99", "N 1.88 0.56 -2.07", "H -2.34 -2.91 -0.64", "N -1.77 -3.73 -0.78", "H 2.81 0.70 -1.69", "H -2.50 -0.64 -0.02", "Si -3.38 -0.15 -2.29", "Si 1.01 2.00 -2.48", "H 3.00 -1.79 -0.57", "H -1.94 -4.39 -0.03", "N 0.10 1.85 -3.94", "Si 1.42 -0.77 -3.12", "Si -1.33 -1.63 -3.63", "Si -1.46 3.55 -1.52", "N 3.74 -1.10 -0.70", "N -2.91 -1.66 -2.98", "Si -2.87 2.36 -3.80", "H -1.20 3.88 0.77", "N -1.01 -3.36 -3.47", "Si -1.85 -4.45 -2.36", "N -2.97 3.50 -2.47"]}, "run_times": ["the ground state of a slab in VASP, in PBEsol and then r²SCAN and then HSE06, with its answer to a field (111 atoms): 445 s on 16 vCPUs (AMD EPYC).", "a core hole of a slab in VASP, in PBEsol and then r²SCAN and then HSE06, 3 runs (111 atoms): 262 to 407 s each on 16 vCPUs (AMD EPYC)."]}